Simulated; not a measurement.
{"formula": "NiSi64", "space_group": "P-43m", "property": "orbital make-up of the electronic states", "method": {"name": "r²SCAN, with Löwdin's projections of the states", "program": "our DFT code", "known_error": "In our tests on 61 crystals, our DFT code and VASP agreed within 0.05 eV on a centre and 1 point on a share nine times in ten, but another choice of orbitals often changes a share by 10 to 60% of itself, and typically moves a centre by 0.1 eV, or by 0.3 for an early metal's d and 0.7 for a metal's p."}, "notes": ["Our DFT code projects the states on free atoms' orbitals, made orthogonal by Löwdin's method, and our own script averages over energy, so counts and shares are approximate.", "A shell's centre is the mean energy of the middle 80% of its filled states, over all its element's atoms, and its marks are the means around their 10% and 90% points. Its count includes its share of the bonds, so a formally empty shell has one too.", "Energies are from the valence-band top, and states are counted down to −12 eV, or −17 for Si 3p. A shell may have gaps between its marks, so its centre is a mean and needn't be a level. Weight in a distant band can pull a mark far out, and the centre too.", "The shares of the highest filled and the lowest empty state are means over any states that are degenerate with them. Those within 0.3 eV can differ, since a flatter band nearby can outweigh that state.", "The remaining notes are on the crystal's structure and ground state.", "In an intermetallic compound, boride, carbide or silicide of a transition metal, the gap in r²SCAN can be too wide as well as too narrow."], "caution": "Some of these results are doubtful; see the notes after them.", "values": {"filled_shells": {"Ni 3d": {"electrons_per_atom": 9.1, "centre_eV": -1.41, "lower_mark_eV": -3.5, "upper_mark_eV": -0.3}, "Si 3p": {"electrons_per_atom": 2.8, "centre_eV": -3.75, "lower_mark_eV": -8.6, "upper_mark_eV": -1.3}}, "shares_within_0.3_eV_of_the_valence_band_top_percent": {"Si 3p": 66, "Ni 3d": 29, "the rest": 5}, "shares_within_0.3_eV_of_the_conduction_band_bottom_percent": {"Si 3p": 49, "Ni 3d": 1, "the rest": 50}, "shares_of_the_highest_filled_state_percent": {"Si 3p": 69, "Ni 3d": 27, "the rest": 3}, "shares_of_the_lowest_empty_state_percent": {"Si 3p": 42, "the rest": 58}}, "structure": {"cell": {"a": 10.888}, "sites": [["Ni", "1a", 0, 0, 0], ["Si", "4e", 0.1268, 0.1268, 0.1268], ["Si", "4e", 0.2513, 0.2513, 0.2513], ["Si", "4e", 0.625, 0.625, 0.625], ["Si", "4e", 0.7499, 0.7499, 0.7499], ["Si", "6f", 0.2493, 0, 0], ["Si", "6g", 0.2501, 0.5, 0.5], ["Si", "12h", 0.2496, 0.5, 0], ["Si", "12i", 0.125, 0.125, 0.6256], ["Si", "12i", 0.3753, 0.3753, 0.1247]], "relaxed_in": "r²SCAN", "starting_structure": "a calculated one from the Open Quantum Materials Database"}, "ground_state": {"method": "r²SCAN", "program": "our DFT code", "energy_above_hull_meV_per_atom": 30, "magnetic_order": "none"}, "notes_on_the_results": {"notes": ["The rest of the states lies in shells that aren't named, such as most elements' outer s, or in no orbital, as between the atoms. At the conduction-band bottom it is so large that the named shells are a poor description. Most metals' empty p shells aren't projected on, so their neighbours' counts and shares take in part of that weight."]}, "run_times": {"this_property": ["Our DFT code, r²SCAN single point with density of states (65 atoms, 3×3×3 k-mesh, 5×5×5 k-mesh for the density of states): 1.7 min on 16 vCPUs (AMD EPYC)."]}}